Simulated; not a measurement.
{"formula": "PbB4O7", "space_group": "Pmn2_1", "property": "refractive index and optical absorption", "method": {"name": "r²SCAN with spin–orbit coupling, by independent particles, with the shift that would give HSE06's gap without the coupling, and without excitons, local fields or phonons", "program": "dft", "known_error": "In our tests it missed 15 measured gaps of compounds of Tl, Pb or Bi by 0.4 eV on average, mostly too low, and eight refractive indices were 4% too high."}, "notes": ["Each transition is smeared by 0.1 eV, which limits how well an onset is placed.", "The remaining notes are on the crystal's structure and ground state.", "The gap in r²SCAN is typically 20 to 30% too narrow, by our tests.", "With spin–orbit coupling a gap in r²SCAN is usually too narrow, so it needn't be nearer the real one than the gap without."], "structure": {"cell": {"a": 10.858, "b": 4.46, "c": 4.249}, "sites": [["Pb", "2a", 0, 0.1962, 0], ["B", "4b", 0.1221, 0.6741, 0.4926], ["B", "4b", 0.2485, 0.8233, 0.9653], ["O", "2a", 0, 0.7641, 0.3852], ["O", "4b", 0.1367, 0.7304, 0.8245], ["O", "4b", 0.1446, 0.3609, 0.419], ["O", "4b", 0.2194, 0.872, 0.3197]], "relaxed_in": "r²SCAN", "starting_structure": "a measured one from the Crystallography Open Database"}, "values": {"refractive_index_at_long_wavelengths": 1.91, "electronic_permittivity": 3.66, "refractive_index_at_589_nm": 1.94, "refractive_index_at_589_nm_by_polarisation": {"along a": 1.94, "along b": 1.95, "along c": 1.94}, "birefringence_at_long_wavelengths": 0.005, "birefringence_at_589_nm": 0.006, "abbe_number": 45, "onset_of_direct_absorption_at_1_per_μm_eV": 5.61, "onset_above_band_gap_eV": 0.57, "onset_of_direct_absorption_at_10_per_μm_eV": 5.68, "direct_absorption_at_589_nm_per_μm": 0, "efficiency_of_an_ideal_solar_cell_0.5_μm_thick_by_direct_absorption_percent": 0.0}, "measured": ["Measured: refractive index 1.915 (at 589 nm, lower of two listed indices).", "Measured: refractive index 1.935 (at 589 nm, higher of two listed indices)."], "ground_state": {"method": "r²SCAN", "program": "dft", "energy_above_hull_meV_per_atom": 0, "magnetic_order": "none"}, "notes_on_the_results": {"notes": ["Every transition is moved up by 0.84 eV, which without the coupling would make the least direct gap 6.32 eV, as in HSE06. The coupling narrows r²SCAN's least direct gap by 0.71 eV, to 4.76 eV, which the shift makes 5.61 eV. It narrows r²SCAN's band gap by 0.58 eV, and the same change turns the 5.63 eV in HSE06 into 5.04 eV.", "All polarisations reach 1 per μm together, at 5.61 eV.", "Up to 13 eV, the mean ε₂, smoothed, has peaks of 2.6 at 6.0 eV, 2.8 at 6.9 eV and 3.6 at 9.2 eV.", "Without the coupling, by the same functional and shift, absorption would reach 1 per μm at 6.32 eV, which is 0.69 eV above its band gap of 5.63 eV; the spread between polarisations would be 0.36 eV; the index at 589 nm would be 1.92; the Abbe number would be 53.1; a film's efficiency would be 0.0%."]}, "run_times": {"this_property": ["r²SCAN single point (24 atoms, 60 k-points): 11 s on 4 vCPUs (AMD EPYC).", "HSE06 single point with band energies (24 atoms, 36 k-points, bands at 5 k-points): 31 s on 16 vCPUs (AMD EPYC).", "r²SCAN+SOC single point with band energies (24 atoms, 60 k-points, with a search for the band edges over many further k-points): 18 s on 16 vCPUs (AMD EPYC).", "r²SCAN+SOC single point with independent-particle optics (24 atoms, 144 k-points, 3,888-point k-mesh for the optics, 108 empty bands): 35 min on 32 vCPUs (AMD EPYC).", "r²SCAN single point with independent-particle optics (24 atoms, 144 k-points, 3,888-point k-mesh for the optics, 54 empty bands): 5.4 min on 16 vCPUs (AMD EPYC).", "r²SCAN single point with independent-particle optics (24 atoms, 80 k-points, 54 empty bands): 7.8 min on 4 vCPUs (AMD EPYC).", "Together these used 21 vCPU-hours."]}}